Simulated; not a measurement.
{"formula": "La6IrI10", "space_group": "P-1", "property": "electric field gradients and quadrupole couplings", "method": {"name": "r²SCAN+rVV10", "program": "our DFT code", "known_error": "In our tests on 74 crystals, none a known magnet or with a U, 83 quadrupole couplings lay typically 10% from the measured ones, but small ones can be far off, and in four salts with nearly degenerate d orbitals Fe's Mössbauer splittings were mostly 1.6 to 3 times too large."}, "notes": ["The gradients are for atoms at rest. Vzz is the tensor's principal value of largest size. A coupling is the size of eQVzz/h, for the isotope's tabulated quadrupole moment Q (Stone, IAEA, INDC(NDS)-0833, 2021). A site's number counts its element's sites in the structure's order. The gradients are calculated with harder PAW data than usual, which can change the gradients at elements other than Ir by about a tenth.", "Spin–orbit coupling is left out, which can move the gradients at and beside Ir and I. In our tests it moved some heavy elements' by next to nothing, and Bi's in Bi₂Se₃ by over half.", "The gradient at Ir is less sure than the known error says. In our repeats of gradients over 0.3 × 10²¹ V/m² that passed our other checks, our DFT code's and VASP's sizes differed by over a quarter at 17 of 48 sites of Ni and 12 of 44 of Ir, against 4% of all others.", "The gradients are those of the magnetic state, whose order, uneven filling of the orbitals or slight distortion can give a site a gradient or an asymmetry that the structure's symmetry forbids. Where it makes a site's atoms differ, the largest is given. An NQR line leaves out the hyperfine field of that order, which would split it.", "The remaining notes are on the crystal's structure and ground state.", "r²SCAN+rVV10 can choose the wrong magnetic order, or give one to a crystal that really has none."], "caution": "Some of these results are doubtful; see the notes after them.", "structure": {"cell": {"a": 8.03, "b": 9.897, "c": 10.082, "alpha": 108.76, "beta": 106.33, "gamma": 97.26}, "sites": [["La", "2i", 0.0233, 0.9044, 0.6986], ["La", "2i", 0.1138, 0.7604, 0.0371], ["La", "2i", 0.3684, 0.181, 0.1385], ["Ir", "1a", 0, 0, 0], ["I", "2i", 0.089, 0.8139, 0.3684], ["I", "2i", 0.1969, 0.6312, 0.7251], ["I", "2i", 0.274, 0.4698, 0.0854], ["I", "2i", 0.3793, 0.2784, 0.4733], ["I", "2i", 0.4489, 0.0916, 0.8149]], "relaxed_in": "r²SCAN+rVV10", "starting_structure": "a guess, made by putting other elements into another crystal's structure, and relaxing or resizing it with learned potentials"}, "values": {"sites": {"La1": {"Vzz_1e21_V_per_m2": -8.26, "asymmetry": 0.4, "isotope": "139La", "quadrupole_coupling_size_MHz": 41.1, "highest_NQR_line_MHz": 8.67}, "La2": {"Vzz_1e21_V_per_m2": 3.27, "asymmetry": 0.54, "isotope": "139La", "quadrupole_coupling_size_MHz": 16.3, "highest_NQR_line_MHz": 3.38}, "La3": {"Vzz_1e21_V_per_m2": -9.95, "asymmetry": 0.66, "isotope": "139La", "quadrupole_coupling_size_MHz": 49.5, "highest_NQR_line_MHz": 10.1}, "I1": {"Vzz_1e21_V_per_m2": -13.4, "asymmetry": 0.96, "isotope": "127I", "quadrupole_coupling_size_MHz": 223, "highest_NQR_line_MHz": 59.3}, "I2": {"Vzz_1e21_V_per_m2": 3.92, "asymmetry": 1.0, "isotope": "127I", "quadrupole_coupling_size_MHz": 65.2, "highest_NQR_line_MHz": 17.2}, "I3": {"Vzz_1e21_V_per_m2": -13.1, "asymmetry": 0.92, "isotope": "127I", "quadrupole_coupling_size_MHz": 219, "highest_NQR_line_MHz": 58.6}, "I4": {"Vzz_1e21_V_per_m2": -6.16, "asymmetry": 0.31, "isotope": "127I", "quadrupole_coupling_size_MHz": 102, "highest_NQR_line_MHz": 30.2}, "I5": {"Vzz_1e21_V_per_m2": 6.71, "asymmetry": 0.2, "isotope": "127I", "quadrupole_coupling_size_MHz": 112, "highest_NQR_line_MHz": 33.3}}}, "ground_state": {"method": "r²SCAN+rVV10", "program": "our DFT code", "energy_above_hull_meV_per_atom": 12, "magnetic_order": "ferromagnetic", "kind_of_order_is_decided_in_this_method": false}, "notes_on_the_results": {"notes": ["By Löwdin's projections, Ir's d orbitals hold 7.80 electrons, and dxy + dx²−y² − (dxz + dyz)/2 − dz² is +0.04, with z along the axis of Vzz. These counts move charge from anions to cations, so they compare only between sites with like neighbours, and to about 0.03 electron. A positive imbalance makes Vzz more positive, but uneven p orbitals, which aren't counted, often outweigh it.", "Where the asymmetry is near 1, Vzz's sign and axis say little.", "The remaining notes are on the crystal's structure and ground state.", "The magnetic order is undecided, since a rougher run with opposed spins, which are slight within the atomic spheres, ended near or below parallel spins and wasn't followed up.", "In r²SCAN+rVV10, a gap as narrow as this crystal's is often half the real one, or less."]}, "run_times": {"this_property": ["Our DFT code, r²SCAN+rVV10 single point with electric field gradients (17 atoms, 80 k-points, spin-polarised, 800 eV cutoff): 11 min on 16 vCPUs (Intel Xeon).", "Our DFT code, r²SCAN+rVV10 single point (17 atoms, 80 k-points, spin-polarised): 4.8 min on 16 vCPUs (Intel Xeon).", "Together these used 4.2 vCPU-hours."]}}